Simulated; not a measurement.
{"formula": "TiV5Cr6", "space_group": "Immm", "property": "magnetic ground state among collinear orders", "method": {"name": "r²SCAN", "program": "dft", "known_error": "On metals of V to Ni other than oxides and halides in our tests, it told rightly whether a magnet has a net moment or is an antiferromagnet in 82 of 96, made strong magnets' net moments 14% too large on average, and gave moments to 13 of 22 that have no magnetic order. Its competing phases and elements may have used any of our builds. Put on one zero, their energies agreed within 0.13 meV per atom in nine of ten, but about one magnetic run in fifty ended in another state."}, "notes": ["The moments are spins alone, and a site's is that within a sphere whose radius is about 0.4 of its atom's shortest bond.", "A label such as V1 counts that element's sites, in the structure's order.", "Moments that are too large can reverse the polarisation's sign, as they do in iron.", "r²SCAN puts the magnetic metals Cr, Fe and Co too low in energy beside many of their compounds, so one that has been made can seem unstable, most of all where that element is among its competing phases.", "In our tests r²SCAN made most magnetic metals' net moments too large, a few by over half. A weak moment can be several times too large, and even a large one may not be real."], "caution": "Some of these results are doubtful; see the notes after them.", "values": {"magnetic_order": "ferrimagnetic", "kind_of_order_is_decided_in_this_method": true, "net_moment_μB_per_formula_unit": 5.39, "magnetisation_T": 0.4, "site_moments_μB": {"V1": -1.24, "V2": -1.15, "V3": -1.26, "Cr1": 1.84, "Cr2": 1.95}, "spin_polarisation_at_fermi_level_percent": -73, "list_of_orders": [{"order": "the ground state's order (spins opposed in all of the Cr1–V1 pairs at 2.55 Å, all of the Cr2–V3 pairs at 2.56 Å and none of the Cr1–Cr1 pairs at 2.87 Å)", "energy_meV_per_magnetic_atom": 0}, {"order": "spins opposed in all of the Cr1–V1 pairs at 2.55 Å, none of the Cr2–V3 pairs at 2.56 Å and none of the Cr1–Cr1 pairs at 2.87 Å (0.8 to 1.3 μB on V)", "energy_meV_per_magnetic_atom": 46}, {"order": "spins opposed in all of the Cr1–Cr1 pairs at 2.87 Å (no moment on V and 0.6 to 1.1 μB on Cr)", "energy_meV_per_magnetic_atom": 96}]}, "structure": {"cell": {"a": 4.201, "b": 5.967, "c": 12.654}, "sites": [["Ti", "2a", 0, 0, 0], ["V", "2d", 0.5, 0, 0.5], ["V", "4i", 0, 0, 0.3331], ["V", "4j", 0.5, 0, 0.1647], ["Cr", "4h", 0, 0.2409, 0.5], ["Cr", "8l", 0, 0.2537, 0.1696]], "relaxed_in": "r²SCAN", "starting_structure": "a calculated one from the Alexandria database"}, "ground_state": {"method": "r²SCAN", "program": "dft", "energy_above_hull_meV_per_atom": 44}, "notes_on_the_results": {"notes": ["By their coarse meshes of k-points, the list's energies can be several meV off.", "The polarisation is averaged over about 0.1 eV, and is negative since it favours the minority spin.", "Spins are opposed in all of the Cr1–V1 pairs at 2.55 Å and in all of the Cr1–V2 pairs at 2.55 Å.", "This is the lowest state found from 94 collinear starts. The list's distances and energies, per V or Cr atom, are from rougher runs with fewer k-points, on the structure relaxed from parallel spins. Some spins of a parallel start turned over by themselves, so there is no relaxed parallel state to compare with. The list leaves out the state without moments, which lies at +102."]}}